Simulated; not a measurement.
{"formula": "HfZrAs2", "space_group": "P6_3mc", "property": "electric field gradients and quadrupole couplings", "method": {"name": "r²SCAN", "program": "dft", "known_error": "In our tests on 74 crystals, 83 quadrupole couplings of various elements lay typically 10% from the measured ones, and within 25% four times in five, though small ones can be far off."}, "notes": ["The gradients are for atoms at rest. Vzz is the tensor's principal value of largest size. A coupling is the size of eQVzz/h, for the isotope's tabulated quadrupole moment Q (Stone, IAEA, INDC(NDS)-0833, 2021). A site's number counts its element's sites in the structure's order.", "Spin–orbit coupling is left out, which can move the gradients at and beside Hf. In our tests it moved some heavy elements' by next to nothing, and Bi's in Bi₂Se₃ by over half."], "caution": "Some of these results are doubtful; see the notes after them.", "values": {"sites": {"Hf": {"Vzz_1e21_V_per_m2": -8.11, "asymmetry": 0.0, "isotope": "177Hf", "quadrupole_coupling_size_MHz": 661, "highest_NQR_line_MHz": 142}, "Zr": {"Vzz_1e21_V_per_m2": -3.18, "asymmetry": 0.0, "isotope": "91Zr", "quadrupole_coupling_size_MHz": 13.5, "highest_NQR_line_MHz": 4.05}, "As1": {"Vzz_1e21_V_per_m2": 2.41, "asymmetry": 0.0, "Vzz_axis": "along c", "isotope": "75As", "quadrupole_coupling_size_MHz": 18.1, "highest_NQR_line_MHz": 9.07}, "As2": {"Vzz_1e21_V_per_m2": -0.68, "asymmetry": 0.0, "Vzz_axis": "along c", "isotope": "75As", "quadrupole_coupling_size_MHz": 5.1, "highest_NQR_line_MHz": 2.55}}}, "structure": {"cell": {"a": 3.812, "c": 12.795}, "sites": [["Hf", "2b", "1/3", "2/3", 0], ["Zr", "2b", "1/3", "2/3", 0.266], ["As", "2a", 0, 0, 0.3852], ["As", "2b", "1/3", "2/3", 0.6308]], "relaxed_in": "r²SCAN", "starting_structure": "a calculated one from the Open Quantum Materials Database"}, "ground_state": {"method": "r²SCAN", "program": "dft", "energy_above_hull_meV_per_atom": 0, "magnetic_order": "none"}, "notes_on_the_results": {"notes": ["By Löwdin's projections, As1's p orbital along the axis of Vzz holds 1.28 electrons, and the two across it 1.30 each on average; As2's p orbital along the axis of Vzz holds 1.32 electrons, and the two across it 1.29 each on average. These counts move charge from anions to cations, so they compare only between sites with like neighbours, and to about 0.03 electron. In our tests an imbalance of under 0.2 electron followed the gradient poorly.", "At Hf and Zr, a coarser mesh of k-points may change the gradient by up to a quarter, or by 0.04 × 10²¹ V/m² where it is small."]}, "run_times": {"this_property": ["r²SCAN single point with electric field gradients (8 atoms, 3,087 k-points): 15 s on 16 vCPUs (AMD EPYC).", "r²SCAN single point with electric field gradients (8 atoms, 1,445 k-points): 36 s on 4 vCPUs (AMD EPYC).", "r²SCAN single point (8 atoms, 676 k-points): 32 s on 4 vCPUs (AMD EPYC).", "Together these used 8.5 vCPU-minutes."]}}